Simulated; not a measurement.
{"fragment": "AlH(N(CH3)3)", "formula": "AlC3H10N", "face": "NiAl(110)", "about": "Part of a network of reactions for the thermal atomic layer deposition of NiAl on itself. The slab was cut from the crystal at rev-vdW-DF2's lattice (a = 2.881 Å), and is 6.2 Å thick, with its lowest 50% of atoms held and Al and Ni outermost. In rev-vdW-DF2 it had the lowest surface energy of 8 endings of 5 low-index faces that aren't polar, each in its smallest cell, at chemical potentials midway between those of the film's equilibria with its two neighbouring solids. In rev-vdW-DF2's tests of this slab with Cl, CO and an adatom, a finer k-mesh than the energies' moved an energy of adsorption by up to 0.02 eV (1.2%), a wider cell (where the site was the same) by 0.01 eV (1.1%), and more held layers by 0.04 eV (2.9%), where the percentages are of those energies' mean size.", "method": "Plane-wave PAW DFT. rev-vdW-DF2 made the structures and vibrations, from starts that learned potentials proposed, and r²SCAN+rVV10, optB88-vdW and RPBE are single points on those structures. optB88-vdW is close kin to rev-vdW-DF2, so their agreement shows little, and RPBE has no dispersion, so it binds large fragments too weakly. A star marks what is adsorbed. Each fragment is alone in its cell on a clean face, where a film that grows is crowded and rough. Energies are electronic, with no zero-point energy unless they say so. The slab is Al32Ni32, with its lowest 32 atoms held, in a cell of 0.94 nm² by 25 Å, with a dipole correction. Its k-mesh is 2×2 shifted for structures and 3×3 for energies, which are extrapolated from a Gaussian smearing of 0.2 eV. Each energy had a search for lower electronic states. rev-vdW-DF2's also tested for a magnet, and the other methods have spin only where it found one. Free molecules and solids were relaxed in rev-vdW-DF2 too, in cells and meshes of their own, and each method has one cutoff for them and the slab. Atoms count as bonded within 1.22 times the sum of their covalent radii plus 0.1 Å, and hollows of different stacking aren't told apart. Wavenumbers are with the slab held still, so by the reduced mass the stretch of a bond to one of its atoms is too low, by up to about half where that atom is much the lighter.", "search": "The learned potential PET-MAD relaxed 112 starts, which were made by docking it at random sites. It then tried 96 changes to the lowest. Another learned potential relaxed 144 more starts. DFT relaxed 5 of the proposed structures.", "known_errors": ["Against 9 binding energies of H, O and small molecules on Ru, Rh and Ir, derived from measurements, the mean absolute error was 0.33 eV (29% of the mean size) in rev-vdW-DF2, 0.49 (43%) in r²SCAN+rVV10, 0.33 (29%) in optB88-vdW and 0.29 (25%) in RPBE. In rev-vdW-DF2, all of them were too strong. RPBE's error is mostly that of NH₃ and two alkanes, which it binds too weakly or not at all. In rev-vdW-DF2, 7 differences between them of over 0.2 eV (0.61 on average) were 25% off, and 100% had the right sign. So rev-vdW-DF2 missed our pass mark (0.2 eV and 25%, with differences under 50% off and 85% right in sign). Trends between faces are barely tested. No measured case had a halogen, a precursor or a large ligand, or was on Mo or a compound.", "In all 26 whole reactions that were checked against tabulated enthalpies (of metal halides, carbonyls and RuO₄), all four methods put the way from the gaseous precursor to the film too far uphill, by a mean 1.6 to 1.9 eV a molecule (47% to 57% of the mean size). Their spread doesn't show this error, and how it's shared among the steps is unknown.", "A random 75 early fragments were searched again, about three times as hard and from another seed. In rev-vdW-DF2 that found a state over 0.1 eV lower (3% of a mean formation energy) in 6 of them, by at most 0.8 eV. The larger ones among them had had about 50 to 65 starts on PET-MAD, where later ones have 112."], "first_starts_that_became_something_else_on_PET-MAD": {"Al(N(CH3)3)* + H*": 8}, "formation_energy_eV": {"reaction": "Al(solid) + 3 CH4(g) + NH3(g) → AlH(N(CH3)3)* + 2.5 H2(g)", "rev-vdW-DF2": 1.13, "r²SCAN+rVV10": 1.23, "optB88-vdW": 0.99, "RPBE": 2.52, "range": "1.53 eV, 104% of their mean size (0.24 eV without RPBE)", "signs": "agree"}, "in_rev-vdW-DF2": {"bonded": "Al to 2 Al and 2 Ni", "bonds_to_the_slab_Å": {"Al1–Ni(s)": [2.41, 2.41], "Al1–Al(s)": [2.84, 2.91]}, "own_bonds_Å": {"Al1–N6": 2.11, "C2–N6": 1.49, "N6–C7": 1.49, "N6–C11": 1.48, "Al1–H15": 1.62}, "bader_charge_e": 0.98, "bader_charges_e": {"Al1": 1.76, "C2": 0.28, "N6": -1.13, "C7": 0.28, "C11": 0.27}, "work_function_eV": {"clean": 4.89, "with_it": 3.23}, "d_band_centre_of_the_bonded_atoms_when_clean_eV": -1.53, "largest_move_of_a_slab_atom_Å": 0.12, "wavenumbers_cm-1": "40 50 54 111 118 164 221 250 253 286 318 343 413 414 451 488 701 801 978 981 1031 1080 1083 1210 1220 1228 1385 1388 1422 1423 1429 1438 1450 1451 1463 1733 2909 2923 2927 2990 3006 3006 3019 3042 3043", "poses_and_their_eV_above_it_on_the_structures_mesh": [["Al to 2 Al and 2 Ni", 0.0], ["Al to 2 Al and 2 Ni; H to 1 Ni", 0.07]], "structure_Å": "Al1 0.00 0.00 1.87; C2 -0.14 1.53 4.32; H3 -0.61 1.86 5.26; H4 0.74 0.91 4.54; H5 0.18 2.41 3.74; N6 -1.11 0.75 3.51; C7 -1.54 -0.46 4.27; H8 -2.02 -0.15 5.21; H9 -0.66 -1.08 4.49; H10 -2.25 -1.03 3.66; C11 -2.30 1.59 3.23; H12 -3.03 1.03 2.64; H13 -2.76 1.90 4.19; H14 -2.00 2.48 2.67; H15 1.03 -0.72 2.89; Al(s) -1.75 1.25 -0.09; Al(s) 1.69 -1.19 -0.07; Ni(s) 0.75 1.18 -0.09; Ni(s) -0.86 -1.09 -0.10"}, "run_times": ["a search for a fragment's poses with the learned potential PET-MAD (79 atoms): 429 s on 16 vCPUs (AMD EPYC).", "relaxations with a learned potential, and not DFT (79 atoms): 42 s on one shared H100.", "rev-vdW-DF2 relaxation of a slab, 6 runs (64 to 79 atoms): 23 to 183 s each on 16 vCPUs (AMD EPYC).", "rev-vdW-DF2 single point on a slab, with a search for lower electronic states, 3 runs (64 to 79 atoms): 12 to 222 s each on 16 vCPUs (AMD EPYC).", "r²SCAN+rVV10 single point on a slab, with a search for lower electronic states, 2 runs (64 to 79 atoms): 68 to 106 s each on 16 vCPUs (AMD EPYC).", "optB88-vdW single point on a slab, with a search for lower electronic states, 2 runs (64 to 79 atoms): 25 to 42 s each on 16 vCPUs (AMD EPYC).", "RPBE single point on a slab, with a search for lower electronic states, 2 runs (64 to 79 atoms): 17 to 27 s each on 16 vCPUs (AMD EPYC).", "rev-vdW-DF2 force constants of an adsorbate by finite differences in the DFT code, 3 runs (79 atoms): 317 to 418 s each on 16 vCPUs (AMD EPYC)."]}